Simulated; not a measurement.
{"formula": "CuInTe2", "space_group": "R3m", "property": "relaxed structure and formation energy", "method": {"name": "r²SCAN+rVV10", "program": "dft"}, "notes": ["A learned potential took the relaxation's first steps, and DFT finished it. No distortion of lower symmetry was looked for, except any that an order of spins or orbitals brings, so the crystal may be unstable against one.", "The values with spin–orbit coupling rest on a further run, with no atom moved. All the others leave it out.", "The hull is built from a list of measured and predicted phases of these elements, in the same method. Most of those were relaxed by a learned potential and then loosely by DFT, which in a few left the potential's cell as it was.", "In our tests the cohesive energies of 22 transition metals missed by 0.4 eV per atom on average, and a compound carries its elements' errors in proportion.", "A label such as Te1 counts that element's sites, in the structure's order.", "The formation energy is relative to fcc Cu, fcc In and trigonal Te.", "The relaxed crystal is itself among the listed phases, one from the Materials Project.", "r²SCAN+rVV10 puts Cu's and Ag's filled d levels too high, so such a compound's gap is typically 0.6 to 1.1 eV too narrow, and can close."], "caution": "Some of these results are doubtful; see the notes after them.", "structure": {"cell": {"a": 4.368, "c": 21.603}, "sites": [["Cu", "3a", 0, 0, 0], ["In", "3a", 0, 0, 0.4813], ["Te", "3a", 0, 0, 0.3551], ["Te", "3a", 0, 0, 0.8771]], "relaxed_in": "r²SCAN+rVV10", "before_relaxation": {"source": "a calculated one from the Materials Project", "space_group": "R3m", "cell": {"a": 4.438, "c": 21.883}, "sites": [["Cu", "3a", 0, 0, 0], ["In", "3a", 0, 0, 0.4839], ["Te", "3a", 0, 0, 0.3574], ["Te", "3a", 0, 0, 0.8789]]}}, "values": {"formation_energy_eV_per_atom": -0.283, "energy_above_hull_meV_per_atom": 50, "cohesive_energy_eV_per_atom": 3.23, "band_gap_eV": 0.0, "states_at_fermi_level_per_eV_per_atom": 0.07, "unenhanced_sommerfeld_coefficient_mJ_per_K2_per_mol_of_atoms": 0.18, "density_g_per_cm3": 6.05, "volume_Å3_per_atom": 29.74, "magnetic_order": "none", "formation_energy_with_spin_orbit_eV_per_atom": -0.277, "band_gap_with_spin_orbit_eV": 0.0, "states_at_fermi_level_with_spin_orbit_per_eV_per_atom": 0.08, "dimensions_of_bonding": 3, "is_polar": true, "nearest_neighbours_Å": {"Cu–Te": 2.57, "In–Te": 2.73}, "neighbours": {"Cu": "4 Te (3 at 2.57 and 1 at 2.65 Å) [CuTe₄, with angles of 101 and 117°]", "In": "4 Te (1 at 2.73 and 3 at 2.86 Å) [InTe₄ tetrahedron, angles 100 to 118°]", "Te1": "3 Cu at 2.57 Å and 1 In at 2.73 Å", "Te2": "1 Cu at 2.65 Å and 3 In at 2.86 Å"}, "lowest_mixture_of_other_formulas": [{"formula": "CuIn5Te8", "space_group": "C2", "share_of_atoms": 0.5, "formation_energy_eV_per_atom": -0.403, "structure_is_from": "the Materials Project"}, {"formula": "Cu2InTe3", "space_group": "Cc", "share_of_atoms": 0.429, "formation_energy_eV_per_atom": -0.243, "structure_is_from": "Alexandria"}, {"formula": "Cu", "share_of_atoms": 0.071}], "energy_above_that_mixture_meV_per_atom": 23}, "measured": ["Measured on CuInTe2 (I-42d): band gap 1.0 eV.", "Measured on InCuTe2 (I-42d): band gap 1.06 eV.", "Measured on CuInTe2 (I-42d): band gap 0.95 eV.", "Measured on CuInTe2 (I-42d): cohesive energy 2.78 eV per atom (heat of atomization).", "Measured on CuInTe2 (I-42d): cohesive energy 2.78 eV per atom (mass spectrometry).", "Measured on CuInTe2 (chalcopyrite, I-42d): density 6.1 g/cm³.", "Measured on CuInTe2 (I-42d): formation enthalpy -107.1 kJ/mol.", "Measured on CuInTe2 (I-42d): formation enthalpy -107.1 kJ/mol, or -0.2775 eV/atom.", "Measured on InCuTe2 (I-42d): volume 29.33 Å³/atom (diffraction)."], "notes_on_the_results": {"notes": ["The states at the Fermi level are averaged over about 0.1 eV. Its bands overlap so little that this average may be what gives it most of them, so they and the Sommerfeld coefficient are only rough.", "Through its 4 Te, Cu shares corners with 6 Cu (Cu–Te–Cu 117°) and 6 In. Through its 4 Te, In shares corners with 6 Cu and 6 In (In–Te–In 100°).", "The crystal lies 50 meV per atom above another structure of this formula, a measured one (COD 1542207) in space group I-42d. That structure has a formation energy of −0.333 eV per atom and 29.8 Å³ per atom, and is listed with 8 atoms in its primitive cell. On its own mesh of k-points, that structure's gap is 0.5 eV in r²SCAN+rVV10 (a full calculation, which looks between those k-points, may find it up to 1 eV narrower, or closed).", "No lower state came from starting with parallel spins.", "It has no gap, as the valence and conduction bands overlap, by at least 0.14 eV.", "With spin–orbit coupling it has no gap, as the valence and conduction bands overlap by at least 0.16 eV. Without it there is none, as they overlap by at least 0.14 eV. The two overlaps come from different k-points, so a change in them needn't all be the coupling's."], "on_the_method": {"known_error": "On compounds with a large volume per atom in our tests, it missed measured formation enthalpies by 0.06 eV per atom and volumes by 1.7% on average. Its competing phases and elements may have used any of our builds. Put on one zero, their energies agreed within 0.13 meV per atom in nine of ten, but about one magnetic run in fifty ended in another state."}}, "run_times": {"relaxation_and_ground_state": ["The learned potential PET-MAD, first guess at the structure, which DFT may not use (4 atoms): 14 s on 4 vCPUs (AMD EPYC).", "r²SCAN+rVV10 single point, 4 runs (4 atoms): from 7 s (256 k-points, light settings) to 12 s (108 k-points, spin-polarised) on 4 vCPUs, summing to 40 s.", "r²SCAN+rVV10 relaxation (4 atoms, 392 k-points, 7 steps): 31 s on 4 vCPUs (Intel Xeon).", "r²SCAN+rVV10 relaxation (4 atoms, 2,025 k-points, 5 steps): 21 s on 16 vCPUs (AMD EPYC).", "r²SCAN+rVV10 single point with band energies, 2 runs (4 atoms, 392 k-points): 8 s (bands at 8 k-points) and 19 s (bands at 180 k-points) on 4 vCPUs (AMD EPYC).", "r²SCAN+rVV10 single point with band energies (4 atoms, 392 k-points, bands at 663 k-points): 12 s on 16 vCPUs (AMD EPYC).", "r²SCAN+rVV10 single point with density of states (4 atoms, 1,323 k-points): 11 s on 16 vCPUs (AMD EPYC).", "r²SCAN+rVV10+SOC single point with density of states (4 atoms, 1,323 k-points): 21 s on 16 vCPUs (AMD EPYC).", "r²SCAN+rVV10+SOC single point with band energies (4 atoms, 1,323 k-points, bands at 9 k-points): 16 s on 16 vCPUs (AMD EPYC).", "Together these used 29 vCPU-minutes."]}}